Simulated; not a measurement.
{"formula": "Ba2SrSnS4", "space_group": "Imma", "property": "Seebeck coefficient against doping and temperature", "of": {"carriers": "electrons"}, "method": {"name": "Boltzmann equation at a constant relaxation time, on r²SCAN's bands with spin–orbit coupling and without rVV10", "program": "The DFT code and BoltzTraP2 26.3.1", "known_error": "In our only tests with gaps over 1 eV in r²SCAN, on three oxides and TiCoSb, whose gaps reach 2.2 eV, it fell short of all 14 measured coefficients, typically by a third."}, "notes": ["BoltzTraP2 interpolated the bands from 147 k-points that symmetry leaves distinct, and misses further points near the edges by about 1 meV.", "Each mass is that of one parabolic band with as many electrons and the same conductivity or Seebeck coefficient.", "The values without an axis are for grains of all orientations side by side.", "While one sign of carrier conducts, the coefficient depends on how the relaxation time changes with energy, and not on its length. The second set of values has scattering in proportion to the density of states, which in doped crystals missed measurements by more, nearly always falling short, and sometimes had the wrong sign.", "Doping only moves the Fermi level in the static crystal's bands, which is crude at 10²¹ per cm³. Phonon drag and polarons are left out, and whether the crystal can be so doped or so heated isn't calculated.", "The remaining notes are on the crystal's structure and ground state.", "The gap in r²SCAN+rVV10 is typically 20 to 30% too narrow, by our tests."], "caution": "Some of these results are doubtful; see the notes after them.", "structure": {"cell": {"a": 8.696, "b": 8.728, "c": 12.313}, "sites": [["Ba", "4a", 0, 0, 0], ["Ba", "4c", 0.25, 0.25, 0.25], ["Sr", "4d", 0.25, 0.25, 0.75], ["Sn", "4b", 0, 0, 0.5], ["S", "8h", 0, 0.0099, 0.7441], ["S", "8i", 0.2388, 0.25, 0.505]], "relaxed_in": "r²SCAN+rVV10", "starting_structure": "a calculated one from the Alexandria database"}, "values": {"net_doping_per_cm3": [1e+18, 1e+19, 1e+20, 1e+21], "seebeck_coefficient_microvolt_per_K": {"300 K": [-407, -218, -95, -43], "600 K": [-535, -342, -182, -79], "900 K": [-623, -426, -247, -109]}, "seebeck_coefficient_with_scattering_by_density_of_states_microvolt_per_K": {"300 K": [-346, -161, -30, -9], "600 K": [-442, -248, -86, -29], "900 K": [-510, -314, -138, -46]}, "seebeck_coefficient_by_axis_microvolt_per_K": {"a": {"300 K": [-408, -220, -95, -28], "600 K": [-532, -338, -175, -59], "900 K": [-610, -414, -232, -92]}, "b": {"300 K": [-408, -219, -94, -56], "600 K": [-538, -344, -186, -94], "900 K": [-634, -438, -260, -124]}, "c": {"300 K": [-406, -217, -96, -40], "600 K": [-536, -342, -184, -74], "900 K": [-622, -426, -246, -102]}}, "conductivity_over_relaxation_time_1e18_per_ohm_m_s": {"300 K": [0.053, 0.52, 4.7, 43], "600 K": [0.049, 0.49, 4.7, 42], "900 K": [0.047, 0.46, 4.5, 41]}, "conductivity_over_relaxation_time_by_axis_1e18_per_ohm_m_s": {"a": {"300 K": [0.053, 0.52, 4.8, 36], "600 K": [0.049, 0.48, 4.6, 34], "900 K": [0.044, 0.44, 4.3, 32]}, "b": {"300 K": [0.058, 0.57, 5.2, 53], "600 K": [0.054, 0.54, 5.2, 53], "900 K": [0.053, 0.53, 5.2, 53]}, "c": {"300 K": [0.049, 0.48, 4.3, 40], "600 K": [0.045, 0.45, 4.3, 39], "900 K": [0.043, 0.43, 4.2, 37]}}, "fermi_level_above_the_conduction_band_bottom_eV": {"300 K": [-0.06, 0.01, 0.13, 0.38], "600 K": [-0.18, -0.05, 0.1, 0.37], "900 K": [-0.33, -0.15, 0.05, 0.35]}, "conductivity_mass_in_electron_masses": {"300 K": [0.53, 0.54, 0.59, 0.65], "600 K": [0.57, 0.58, 0.6, 0.67], "900 K": [0.6, 0.61, 0.62, 0.69]}, "seebeck_mass_in_electron_masses": {"300 K": [0.51, 0.52, 0.73, 1.4], "600 K": [0.69, 0.71, 0.88, 1.4], "900 K": [0.91, 0.92, 1.0, 1.3]}, "highest_power_factor_over_relaxation_time_1e10_W_per_m_K2_s": {"300 K": 8.0, "600 K": 26, "900 K": 48}, "doping_at_that_power_factor_per_cm3": {"300 K": 1e+21, "600 K": 8e+20, "900 K": 9e+20}, "seebeck_coefficient_at_that_power_factor_microvolt_per_K": {"300 K": -43, "600 K": -86, "900 K": -117}, "with_a_coefficient_of_at_least_100_microvolt_per_K": {"highest_power_factor_over_relaxation_time_1e10_W_per_m_K2_s": {"300 K": 3.8, "600 K": 26}, "doping_at_that_power_factor_per_cm3": {"300 K": 8e+19, "600 K": 6e+20}, "seebeck_coefficient_at_that_power_factor_microvolt_per_K": {"300 K": -100, "600 K": -101}}, "gap_of_these_bands_eV": 1.88}, "ground_state": {"method": "r²SCAN+rVV10", "program": "dft", "energy_above_hull_meV_per_atom": 79, "magnetic_order": "none"}, "notes_on_the_results": {"notes": ["The bands have a gap of 1.88 eV, against a gap of 1.88 eV without spin–orbit coupling.", "Within 0.3 eV of their bottom, the conduction bands have minima at Γ (one valley), at Γ (one valley, 0.15 eV higher) and at Γ (one valley, 0.17 eV higher).", "The highest power factor is sought among the dopings of 10¹⁷ to 10²¹ per cm³ that give the coefficient the carriers' own sign, and leave the Fermi level within 0.5 eV of the gap. At 300 K it is still rising at one of those limits. At 300 and 600 K its coefficient is under 100 μV/K in size, so the carriers' own conduction of heat would leave a poor thermoelectric."]}, "run_times": {"this_property": ["r²SCAN single point, 2 runs (16 atoms): 10 s (3×3×3 k-mesh) and 25 s (108 k-points) on 4 vCPUs (AMD EPYC).", "r²SCAN single point with band energies, 2 runs (16 atoms, 3×3×3 k-mesh): 11 s (bands at 37 k-points) and 15 s (bands at 56 k-points) on 16 vCPUs (AMD EPYC).", "r²SCAN+SOC single point with band energies, 3 runs (16 atoms, 3×3×3 k-mesh): from 29 s (bands at 14 k-points) to 3.2 min (bands at 148 k-points) on 16 vCPUs (Intel Xeon), summing to 4.4 min.", "BoltzTraP2, band interpolation and Boltzmann transport (16 atoms, 10 bands, 147 irreducible k-points): 3 s on 4 vCPUs (AMD EPYC).", "BoltzTraP2, band interpolation and search for valleys (16 atoms, 10 bands, 147 irreducible k-points): 2 s on 4 vCPUs (AMD EPYC).", "Together these used 81 vCPU-minutes."]}}